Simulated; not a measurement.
{"formula": "SrCaF4", "space_group": "R-3m", "property": "surface energy and band edges", "of": {"face": "(0 1 -1 5)", "terminations": ["F, with Ca at 0.38 Å beneath it as cut", "F, with Sr at 0.26 Å beneath it as cut"]}, "method": {"name": "r²SCAN on a slab, with HSE06 for the band edges that are marked so", "program": "dft", "known_error": "In our tests on ten faces, ionisation energies were on average 0.4 eV off in HSE06 and 0.8 in r²SCAN, and up to 1.1 and 1.7 too low (MgO), and seven faces' affinities 0.3 and 0.4 eV off on average, and up to 0.9 and 1.2; the surface energy is untested."}, "notes": ["The band edges are the crystal's own, and leave out the face's states in the gap, which either side may hold.", "The cut breaks 8.7 Ca–F (2.34 to 2.41 Å) and 8.7 Sr–F (2.47 to 2.51 Å) bonds per nm², for the two new faces together.", "The slab's two sides differ, so its energy and stress are their means, and any pair of numbers is in the order of the terminations.", "The slab is bare and stoichiometric. A learned potential (PET-OMat) chose its cut and starting positions, from which r²SCAN relaxed it, with its middle held. A reconstruction may have been missed.", "The remaining notes are on the crystal's structure and ground state.", "The gap of a halide in r²SCAN is typically 25 to 35% too narrow, by our tests."], "caution": "Some of these results are doubtful; see the notes after them.", "values": {"mean_surface_energy_J_per_m2": 0.59, "ionisation_energy_eV": [7.74, 7.52], "electron_affinity_eV": [0.12, -0.1], "ionisation_energy_hse06_eV": [8.78, 8.57], "electron_affinity_hse06_eV": [-0.26, -0.47], "filled_surface_states_above_valence_top_eV": 0.29, "mean_tensile_surface_stress_averaged_over_directions_N_per_m": 0.8, "outer_atoms_move_out_from_slab_middle_A": [{"F": -0.05}, {"F": 0.02}]}, "structure": {"cell": {"a": 3.979, "c": 19.408}, "sites": [["Sr", "3a", 0, 0, 0], ["Ca", "3b", 0, 0, 0.5], ["F", "6c", 0, 0, 0.1292], ["F", "6c", 0, 0, 0.3794]], "relaxed_in": "r²SCAN", "starting_structure": "a calculated one from the Alexandria database", "slab": {"atoms": 42, "thickness_A": 18.0, "surface_cell": {"a": 3.98, "b": 8.88, "gamma": 77.0}}}, "ground_state": {"method": "r²SCAN", "program": "dft", "energy_above_hull_meV_per_atom": 15, "magnetic_order": "none"}, "notes_on_the_results": {"notes": ["The slab's lowest empty level lies 0.6 eV below the crystal's conduction band. It isn't counted as a state of the face, since it is bound by under 0.7 eV, if at all, and so probably spreads into the vacuum.", "The gap is wider than any in our tests, so the band edges may be off by more than in those."]}, "run_times": {"this_property": ["The learned potential PET-OMat, first guess at the structure, which DFT may not use (6 atoms): 10 s on 4 vCPUs (AMD EPYC).", "The learned potential PET-OMat, screening and relaxations of candidate slabs, 3 runs (at most 128 atoms): from 42 s (1 face) to 4.6 min (13 faces) on 16 vCPUs (AMD EPYC), summing to 6.6 min.", "r²SCAN relaxation in a fixed cell, 4 runs (cell with vacuum): from 13 s (30 atoms, 15 k-points, 4 steps) to 29 s (42 atoms, 10 k-points, 5 steps) on 16 vCPUs (AMD EPYC), summing to 81 s.", "r²SCAN relaxation in a fixed cell, 2 runs (25 k-points, cell with vacuum): 13 s (12 atoms, 4 steps) and 16 s (18 atoms, 3 steps) on 4 vCPUs (AMD EPYC).", "r²SCAN single point, 10 runs: from 6 s (6 atoms, 144 k-points) to 34 s (30 atoms, 18 k-points, cell with vacuum) on 4 vCPUs (AMD EPYC), summing to 2.4 min.", "r²SCAN single point, 4 runs (18 k-points, cell with vacuum): from 16 s to 35 s (both of those: 42 atoms) on 16 vCPUs (AMD EPYC), summing to 1.8 min.", "r²SCAN single point with band energies, 2 runs (42 atoms, 18 k-points, cell with vacuum): 48 s (bands at 26 k-points) and 97 s (bands at 32 k-points) on 16 vCPUs (AMD EPYC).", "r²SCAN single point with band energies, 3 runs: from 4 s (6 atoms, 64 k-points, bands at 1 k-point) to 22 s (18 atoms, 36 k-points, bands at 16 k-points, cell with vacuum) on 4 vCPUs (AMD EPYC), summing to 31 s.", "HSE06 single point with band energies (6 atoms, 64 k-points, bands at 1 k-point): 8 s on 16 vCPUs (AMD EPYC).", "HSE06 single point, 3 runs (cell with vacuum): from 16 s (12 atoms, 16 k-points) to 49 s (30 atoms, 8 k-points) on 16 vCPUs (AMD EPYC), summing to 96 s.", "Together these used 3.9 vCPU-hours.", "These runs were for 3 cuts of its faces together."]}}